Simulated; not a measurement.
{"material": "amorphous Al₀.₆Si₀.₄O₀.₆₈N₀.₆₈ on Si", "family": "amorphous insulators on silicon, germanium and other cubic channels", "design": {"channel": "Si", "host": "Al", "guest": "Si", "share": 0.4, "nitrogen": 0.5}, "what": "one cell of amorphous Al₀.₆Si₀.₄O₀.₆₈N₀.₆₈", "formula": "Al33N37O38Si22", "method": "Quenched from the melt with the learned potential PET-MAD, which also gave the vibrations, and relaxed with its cell in r²SCAN (our DFT code). The gap with vibrations is from one snapshot, so its difference from the gap at rest is noisy. A gap is at Γ. It passes over one filled level for every 20 anions, and up to as many empty ones that are spread over fewer than ten atoms. The optical permittivity is from r²SCAN in VASP.", "check_against_measurements": {"summary": "This method failed its check, against internal photoemission from one group on 12 channels and photoemission from seven groups on silicon. Between channels, a change in the insulator's conduction edge over the channel's valence edge was 0.68 eV off (root mean square), where 0.5 was allowed and predicting no change gives 0.70. A change of insulator was 0.69 eV off for electrons, against 0.64, and 0.87 for holes, against 0.92. Without silica, both were about twice as far off as predicting no change. Against internal photoemission, the conduction edges of insulators other than silica lay 0.5 eV too low on silicon, on average, and 0.5 eV too high on germanium. Barriers for holes were 0.7 eV too high on average, and Al₂O₃'s and HfO₂'s on silicon 0.9 to 2.3 eV too high. Nine of the alloy channels weren't compared, SiGe among them. The channel's gap, which the barrier for electrons subtracts, is unchecked, as are the density, the permittivity and the bonds.", "properties": {}}, "caveats": ["By our own rule, a cell is partly crystallised if its cations' strongest Bragg peak is over half a perfect crystal's. Glassy ones have 0.15 to 0.4 of it, and some lie between.", "The hybrid's gaps of these glasses can miss those of real films by about 2 eV either way. Silica's is 9.9 eV against a measured 8.9 (Afanas'ev and Stesmans, 2000)."], "quench_ps": 13.8, "partly_crystallised": false, "density_g_cm3": 2.754, "optical_permittivity_zz": 3.201, "gap_ev": {"r2scan": 3.454, "hse06": 4.351, "dielectric_dependent_pbe0": 5.635, "dielectric_dependent_pbe0_with_vibrations": 5.384}, "cations": {"Al": {"anions_around": 4.03, "median_bond_angstrom": 1.844}, "Si": {"anions_around": 4.0, "median_bond_angstrom": 1.703}}, "largest_force_left_ev_angstrom": 0.045, "structure_from_learned_potential": {"lattice_angstrom": [[11.682, 0.0, 0.0], [0.0, 11.682, 0.0], [0.0, 0.0, 11.682]], "sites_fractional": [["N", 0.3716, 0.9447, 0.4256], ["N", 0.0234, 0.7956, 0.1476], ["Al", 0.9471, 0.85, 0.714], ["N", 0.6238, 0.5336, 0.8904], ["O", 0.6455, 0.1161, 0.665], ["Al", 0.4737, 0.0444, 0.3683], ["O", 0.8269, 0.0861, 0.4944], ["O", 0.4268, 0.5199, 0.484], ["N", 0.6257, 0.0641, 0.0948], ["Al", 0.7556, 0.4831, 0.8222], ["O", 0.4576, 0.5907, 0.2468], ["Al", 0.1047, 0.0206, 0.5833], ["O", 0.8981, 0.2261, 0.64], ["Al", 0.8938, 0.7658, 0.458], ["O", 0.2789, 0.2861, 0.5086], ["Al", 0.7857, 0.179, 0.7223], ["O", 0.0058, 0.9806, 0.684], ["Si", 0.1483, 0.4325, 0.7163], ["Al", 0.99, 0.9505, 0.1092], ["O", 0.3717, 0.7896, 0.1559], ["Al", 0.3109, 0.5774, 0.5642], ["Al", 0.0378, 0.5425, 0.4779], ["Al", 0.3394, 0.8803, 0.2844], ["Al", 0.1736, 0.3941, 0.2687], ["O", 0.8508, 0.5771, 0.7631], ["N", 0.0553, 0.1194, 0.4748], ["Al", 0.3895, 0.6367, 0.1169], ["N", 0.2165, 0.9288, 0.8657], ["N", 0.0537, 0.457, 0.3467], ["Si", 0.113, 0.252, 0.1047], ["Al", 0.1748, 0.7437, 0.6467], ["N", 0.6896, 0.2151, 0.3164], ["O", 0.71, 0.5831, 0.2695], ["N", 0.1739, 0.6485, 0.5122], ["N", 0.4213, 0.9363, 0.6677], ["N", 0.0594, 0.7412, 0.7513], ["O", 0.4851, 0.9132, 0.0118], ["N", 0.4391, 0.2276, 0.7106], ["Al", 0.308, 0.0064, 0.7643], ["Al", 0.4408, 0.475, 0.3395], ["Si", 0.5673, 0.0183, 0.9688], ["Si", 0.527, 0.562, 0.5815], ["O", 0.4022, 0.0101, 0.2207], ["Si", 0.5861, 0.28, 0.3972], ["Si", 0.4173, 0.2143, 0.8545], ["Si", 0.9279, 0.1795, 0.5118], ["Al", 0.9958, 0.5899, 0.7529], ["N", 0.8519, 0.8845, 0.8338], ["O", 0.6081, 0.2925, 0.5391], ["N", 0.3184, 0.3882, 0.3143], ["N", 0.4312, 0.2495, 0.124], ["O", 0.9093, 0.705, 0.9834], ["N", 0.5396, 0.6864, 0.0655], ["O", 0.0446, 0.5455, 0.0547], ["Al", 0.1006, 0.1195, 0.3262], ["Si", 0.0341, 0.6925, 0.0492], ["O", 0.5033, 0.476, 0.6853], ["O", 0.0437, 0.4933, 0.6307], ["O", 0.4151, 0.35, 0.9038], ["O", 0.4337, 0.6731, 0.6107], ["Si", 0.0796, 0.8524, 0.2692], ["N", 0.0646, 0.2574, 0.2427], ["Si", 0.8294, 0.8146, 0.9615], ["N", 0.2508, 0.07, 0.6289], ["Si", 0.9627, 0.3468, 0.3109], ["Al", 0.2861, 0.225, 0.6404], ["Si", 0.7573, 0.0239, 0.1448], ["N", 0.6259, 0.8372, 0.6643], ["Si", 0.1586, 0.7805, 0.4401], ["Si", 0.5798, 0.2473, 0.668], ["N", 0.7631, 0.9672, 0.2758], ["Al", 0.3582, 0.3769, 0.0589], ["O", 0.2025, 0.1394, 0.0773], ["O", 0.2093, 0.355, 0.1134], ["N", 0.5171, 0.1507, 0.936], ["O", 0.2796, 0.7451, 0.7566], ["O", 0.2606, 0.5045, 0.6809], ["N", 0.6767, 0.2915, 0.0731], ["N", 0.5793, 0.8155, 0.2418], ["N", 0.0224, 0.8134, 0.4002], ["Si", 0.5039, 0.8248, 0.1161], ["N", 0.8355, 0.937, 0.0482], ["Al", 0.1856, 0.5554, 0.9651], ["Al", 0.9888, 0.4249, 0.9567], ["Al", 0.5795, 0.9781, 0.6023], ["Al", 0.7104, 0.7453, 0.5751], ["O", 0.8979, 0.6079, 0.4565], ["N", 0.0916, 0.4863, 0.8453], ["N", 0.6084, 0.9855, 0.437], ["O", 0.8614, 0.7829, 0.6075], ["O", 0.1783, 0.2995, 0.717], ["Al", 0.7341, 0.079, 0.3834], ["Si", 0.3327, 0.2619, 0.3863], ["N", 0.2124, 0.8005, 0.309], ["Al", 0.5333, 0.4274, 0.8214], ["O", 0.7026, 0.7591, 0.9239], ["N", 0.7416, 0.7741, 0.4191], ["Al", 0.4638, 0.7863, 0.71], ["O", 0.2559, 0.1632, 0.31], ["N", 0.1555, 0.7095, 0.9681], ["O", 0.2986, 0.1328, 0.8646], ["Al", 0.8885, 0.0258, 0.9084], ["Si", 0.5606, 0.2024, 0.0721], ["O", 0.8336, 0.144, 0.1531], ["Al", 0.7509, 0.2758, 0.9304], ["O", 0.6309, 0.9744, 0.8591], ["O", 0.57, 0.4067, 0.3489], ["Si", 0.5872, 0.6657, 0.9285], ["O", 0.0301, 0.2875, 0.0031], ["O", 0.5045, 0.7321, 0.8414], ["Si", 0.1801, 0.7891, 0.8517], ["O", 0.9101, 0.2899, 0.425], ["Al", 0.5968, 0.6542, 0.2164], ["Si", 0.3188, 0.9547, 0.5558], ["Si", 0.6706, 0.8761, 0.3412], ["O", 0.0285, 0.0265, 0.9773], ["Al", 0.7463, 0.6039, 0.409], ["N", 0.8164, 0.1511, 0.8692], ["N", 0.3225, 0.5284, 0.0344], ["Al", 0.1768, 0.0537, 0.9476], ["Al", 0.6957, 0.8608, 0.7992], ["N", 0.0703, 0.9951, 0.2353], ["N", 0.1935, 0.8708, 0.5549], ["O", 0.8438, 0.4019, 0.9187], ["Si", 0.7596, 0.2613, 0.1942], ["O", 0.8557, 0.361, 0.2205], ["N", 0.6577, 0.5982, 0.5424], ["N", 0.6629, 0.3227, 0.7782], ["N", 0.4635, 0.1983, 0.3884], ["Al", 0.3344, 0.1392, 0.1779]]}, "structure_after_r2scan": {"lattice_angstrom": [[11.64, -0.074, -0.042], [-0.074, 11.65, -0.132], [-0.042, -0.132, 11.716]], "sites_fractional": [["N", 0.3704, 0.9449, 0.4252], ["N", 0.0219, 0.7956, 0.1452], ["Al", 0.947, 0.8505, 0.7139], ["N", 0.6243, 0.5331, 0.8905], ["O", 0.6471, 0.1159, 0.6656], ["Al", 0.4737, 0.044, 0.3686], ["O", 0.8261, 0.0903, 0.4975], ["O", 0.4245, 0.5192, 0.4826], ["N", 0.6256, 0.0638, 0.0958], ["Al", 0.7552, 0.4802, 0.8225], ["O", 0.4589, 0.5893, 0.245], ["Al", 0.1034, 0.0201, 0.5822], ["O", 0.902, 0.2316, 0.6428], ["Al", 0.8923, 0.7641, 0.4566], ["O", 0.283, 0.2878, 0.512], ["Al", 0.7892, 0.1816, 0.7236], ["O", 0.0052, 0.9812, 0.6826], ["Si", 0.1464, 0.4318, 0.7148], ["Al", 0.9918, 0.9505, 0.1091], ["O", 0.3697, 0.789, 0.1553], ["Al", 0.3083, 0.5753, 0.563], ["Al", 0.0352, 0.5415, 0.4782], ["Al", 0.3354, 0.8808, 0.2829], ["Al", 0.1759, 0.394, 0.2696], ["O", 0.8489, 0.5735, 0.7607], ["N", 0.0558, 0.1201, 0.4759], ["Al", 0.3889, 0.6357, 0.1169], ["N", 0.2175, 0.9304, 0.8656], ["N", 0.0572, 0.4572, 0.3475], ["Si", 0.1123, 0.2513, 0.1055], ["Al", 0.1743, 0.7446, 0.6453], ["N", 0.6908, 0.2164, 0.3186], ["O", 0.7097, 0.5834, 0.2651], ["N", 0.172, 0.6473, 0.5115], ["N", 0.4205, 0.9361, 0.6668], ["N", 0.06, 0.7417, 0.7513], ["O", 0.483, 0.9111, 0.0118], ["N", 0.4411, 0.2277, 0.7119], ["Al", 0.3068, 0.0075, 0.763], ["Al", 0.4438, 0.4753, 0.3381], ["Si", 0.5657, 0.0165, 0.9699], ["Si", 0.5254, 0.5618, 0.5809], ["O", 0.4007, 0.0103, 0.2217], ["Si", 0.5878, 0.2811, 0.4], ["Si", 0.4193, 0.2132, 0.855], ["Si", 0.9303, 0.1828, 0.5144], ["Al", 0.994, 0.589, 0.7529], ["N", 0.8512, 0.8848, 0.8333], ["O", 0.6104, 0.2914, 0.5415], ["N", 0.3203, 0.3863, 0.3161], ["N", 0.4311, 0.2504, 0.1247], ["O", 0.9124, 0.7068, 0.9751], ["N", 0.5376, 0.6868, 0.0636], ["O", 0.0449, 0.5468, 0.0519], ["Al", 0.101, 0.1199, 0.3277], ["Si", 0.035, 0.6931, 0.0454], ["O", 0.504, 0.4757, 0.6834], ["O", 0.0418, 0.4919, 0.6295], ["O", 0.4185, 0.3492, 0.9053], ["O", 0.4315, 0.6719, 0.611], ["Si", 0.0789, 0.8501, 0.2687], ["N", 0.0643, 0.2555, 0.2431], ["Si", 0.8304, 0.8151, 0.959], ["N", 0.2508, 0.0703, 0.6284], ["Si", 0.965, 0.3465, 0.313], ["Al", 0.2868, 0.2259, 0.6419], ["Si", 0.7575, 0.024, 0.147], ["N", 0.6242, 0.8373, 0.6629], ["Si", 0.1568, 0.7771, 0.4384], ["Si", 0.5822, 0.2468, 0.6691], ["N", 0.764, 0.9688, 0.277], ["Al", 0.3577, 0.3754, 0.0589], ["O", 0.2027, 0.1394, 0.0783], ["O", 0.2099, 0.3545, 0.1163], ["N", 0.516, 0.1484, 0.9373], ["O", 0.2812, 0.7476, 0.7547], ["O", 0.2589, 0.5046, 0.6796], ["N", 0.6778, 0.292, 0.0761], ["N", 0.5802, 0.8166, 0.24], ["N", 0.0208, 0.8117, 0.3981], ["Si", 0.5023, 0.8255, 0.1163], ["N", 0.836, 0.9377, 0.0488], ["Al", 0.1865, 0.556, 0.963], ["Al", 0.9902, 0.4239, 0.9562], ["Al", 0.5794, 0.977, 0.6026], ["Al", 0.7087, 0.7459, 0.5731], ["O", 0.8956, 0.606, 0.4541], ["N", 0.0902, 0.4855, 0.8434], ["N", 0.6086, 0.9859, 0.4376], ["O", 0.8615, 0.7821, 0.606], ["O", 0.177, 0.299, 0.7165], ["Al", 0.7339, 0.0813, 0.3855], ["Si", 0.3343, 0.263, 0.3891], ["N", 0.2108, 0.7957, 0.3082], ["Al", 0.5323, 0.4273, 0.819], ["O", 0.7024, 0.759, 0.9238], ["N", 0.7398, 0.7739, 0.418], ["Al", 0.4584, 0.7862, 0.7117], ["O", 0.2558, 0.1631, 0.3122], ["N", 0.1575, 0.7104, 0.9657], ["O", 0.2967, 0.1358, 0.8629], ["Al", 0.8868, 0.0277, 0.9106], ["Si", 0.5601, 0.2026, 0.0735], ["O", 0.8341, 0.1451, 0.156], ["Al", 0.752, 0.2766, 0.9339], ["O", 0.6298, 0.9724, 0.8609], ["O", 0.5727, 0.4082, 0.3544], ["Si", 0.5861, 0.6652, 0.9275], ["O", 0.0308, 0.2878, 0.0035], ["O", 0.5059, 0.7314, 0.8393], ["Si", 0.1812, 0.7899, 0.851], ["O", 0.9138, 0.2915, 0.4275], ["Al", 0.5976, 0.6552, 0.2128], ["Si", 0.3184, 0.9548, 0.555], ["Si", 0.6715, 0.8768, 0.3415], ["O", 0.029, 0.0266, 0.9783], ["Al", 0.7429, 0.6014, 0.4062], ["N", 0.8182, 0.1532, 0.8696], ["N", 0.3216, 0.526, 0.033], ["Al", 0.1771, 0.0554, 0.9474], ["Al", 0.6932, 0.8589, 0.799], ["N", 0.0733, 0.9929, 0.2365], ["N", 0.1918, 0.8703, 0.5533], ["O", 0.8436, 0.404, 0.9216], ["Si", 0.7597, 0.2621, 0.1971], ["O", 0.8568, 0.3624, 0.2248], ["N", 0.655, 0.5988, 0.5386], ["N", 0.6662, 0.3235, 0.7783], ["N", 0.4645, 0.1987, 0.3888], ["Al", 0.3346, 0.1403, 0.1805]]}, "run_times": ["r²SCAN and HSE06 on the channel's crystal in our DFT code (8 atoms): 26 s on 16 vCPUs (Intel Xeon).", "melt, quench and vibrations of the glass with PET-MAD, 6 runs (130 atoms): 3,363 to 4,250 s each on 4 vCPUs (AMD EPYC).", "r²SCAN relaxation of the glass in our DFT code, 6 runs (130 atoms): 141 to 482 s each on 16 vCPUs (AMD EPYC, Intel Xeon).", "levels of the glass in our DFT code, once with HSE06 and twice with dielectric-dependent PBE0, 6 runs (130 atoms): 267 to 592 s each on 16 vCPUs (Intel Xeon).", "melt and quench of the insulator on the channel with PET-MAD, 10 runs (247 atoms): 721 to 1,587 s each on 16 vCPUs (AMD EPYC, Intel Xeon).", "r²SCAN relaxation of the stack in our DFT code, 10 runs (247 atoms): 88 to 281 s each on 16 vCPUs (AMD EPYC, Intel Xeon)."]}